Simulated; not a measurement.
{"formula": "BaTaSe3", "space_group": "P6_3/mmc", "property": "orbital make-up of the electronic states", "method": {"name": "r²SCAN+rVV10, with Löwdin's projections of the states", "program": "our DFT code", "known_error": "In our tests on 61 crystals, our DFT code and VASP agreed within 0.05 eV on a centre and 1 point on a share nine times in ten, but another choice of orbitals often changes a share by 10 to 60% of itself, and typically moves a centre by 0.1 eV, or by 0.3 for an early metal's d and 0.7 for a metal's p."}, "notes": ["Our DFT code projects the states on free atoms' orbitals, made orthogonal by Löwdin's method, and our own script averages over energy, so counts and shares are approximate.", "A shell's centre is the mean energy of the middle 80% of its filled states, over all its element's atoms, and its marks are the means around their 10% and 90% points. Its count includes its share of the bonds, so a formally empty shell has one too.", "Energies are from the Fermi level, and states are counted down to −17 eV. A shell may have gaps between its marks, so its centre is a mean and needn't be a level. Weight in a distant band can pull a mark far out, and the centre too.", "Densities of states are of both spins, and are converged to about 5%, except beside narrow peaks and in dips. Those at the Fermi level are averaged over about 0.1 eV, so beside a steep edge they take in its tail.", "The rest of the states lies in shells that aren't named, such as most elements' outer s, or in no orbital, as between the atoms. Most metals' empty p shells aren't projected on, so their neighbours' counts and shares take in part of that weight.", "The empty d shell of Ba is projected on for the shares, and not for the counts.", "The d shell of Ba is wide enough to take in part of the neighbours' states, so its weight at the Fermi level can be too high.", "These states are calculated without spin–orbit coupling, which would split Ba 5p, Se 4p and Ta 5d."], "values": {"filled_shells": {"Ba 5p": {"electrons_per_atom": 6.0, "centre_eV": -14.4, "lower_mark_eV": -14.9, "upper_mark_eV": -13.6}, "Ta 5d": {"electrons_per_atom": 3.8, "centre_eV": null, "lower_mark_eV": null, "upper_mark_eV": -1.4}, "Se 4p": {"electrons_per_atom": 4.8, "centre_eV": -3.75, "lower_mark_eV": -5.7, "upper_mark_eV": -1.7}}, "states_at_the_fermi_level_per_eV_per_atom": 0.25, "mean_states_per_eV_per_atom_in_ranges_from_the_fermi_level": {"−1.5 to 0 eV": 0.18, "−0.3 to 0 eV": 0.16, "0 to 0.3 eV": 0.43, "0 to 1.5 eV": 0.58}, "shares_at_the_fermi_level_percent": {"Ta 5d": 57, "Se 4p": 25, "Ba 5d": 12, "the rest": 6}, "states_at_the_fermi_level_per_eV_per_atom_of_its_element": {"Ba 5d": 0.15, "Ta 5d": 0.73, "Se 4p": 0.11}}, "structure": {"cell": {"a": 7.178, "c": 5.85}, "sites": [["Ba", "2c", "1/3", "2/3", 0.25], ["Ta", "2a", 0, 0, 0], ["Se", "6h", 0.8265, 0.653, 0.25]], "relaxed_in": "r²SCAN+rVV10", "starting_structure": "a calculated one from the Materials Project"}, "ground_state": {"method": "r²SCAN+rVV10", "program": "our DFT code", "energy_above_hull_meV_per_atom": 0, "magnetic_order": "none"}, "notes_on_the_results": {"notes": ["Part of Ta 5d lies far down, among the s bands, which pull its lower mark down to −9.8 eV, and can pull its centre too, which comes out at −4.22 eV, so neither is given as a value.", "Within 1.5 eV of the Fermi level the density of states, per eV and atom and averaged over about 0.1 eV, is highest (1.01) at +0.95 eV. It stays above half of that from +0.18 to +1.23 eV. Within 1.5 eV of the Fermi level it is lowest (0.088) at +1.40 eV."]}, "run_times": {"this_property": ["Our DFT code, r²SCAN+rVV10 single point with density of states, 2 runs (10 atoms, 6×6×6 k-mesh, 11×11×11 k-mesh for the density of states): 18 to 19 s each on 16 vCPUs (AMD EPYC).", "Of these, the runs added for the analysis of the shells (methods run: r²SCAN+rVV10) used 5.1 vCPU-minutes.", "Of these, the runs added for the analysis of the Fermi level (methods run: r²SCAN+rVV10) used 4.8 vCPU-minutes.", "A calculation may also rest on runs that weren't added for it."]}}